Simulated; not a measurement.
{"formula": "Sr3Ca2Pd2", "space_group": "C2/m", "property": "electric field gradients and quadrupole couplings", "method": {"name": "r²SCAN", "program": "our DFT code", "known_error": "In our tests on 74 crystals, 83 quadrupole couplings of various elements lay typically 10% from the measured ones, and within 25% four times in five, though small ones can be far off."}, "notes": ["The gradients are for atoms at rest. Vzz is the tensor's principal value of largest size. A coupling is the size of eQVzz/h, for the isotope's tabulated quadrupole moment Q (Stone, IAEA, INDC(NDS)-0833, 2021). A site's number counts its element's sites in the structure's order.", "The gradient at Pd is what is left of large parts that cancel. In our repeats of gradients over 0.3 × 10²¹ V/m² that passed our other checks, our DFT code's and VASP's sizes differed by over a quarter at 3 of 36 sites of Pd and 12 of 55 of Pt."], "caution": "Some of these results are doubtful; see the notes after them.", "structure": {"cell": {"a": 13.784, "b": 4.155, "c": 9.031, "beta": 111.23}, "sites": [["Sr", "2a", 0, 0, 0], ["Sr", "4i", 0.1245, 0, 0.4323], ["Ca", "4i", 0.3186, 0, 0.172], ["Pd", "4i", 0.3181, 0, 0.7929]], "relaxed_in": "r²SCAN", "starting_structure": "a calculated one from the Alexandria database"}, "values": {"sites": {"Sr1": {"Vzz_1e21_V_per_m2": 7.81, "asymmetry": 0.01, "isotope": "87Sr", "quadrupole_coupling_size_MHz": 57.6, "highest_NQR_line_MHz": 9.6}, "Sr2": {"Vzz_1e21_V_per_m2": 1.46, "asymmetry": 0.12, "isotope": "87Sr", "quadrupole_coupling_size_MHz": 10.8, "highest_NQR_line_MHz": 1.79}, "Ca": {"Vzz_1e21_V_per_m2": 1.59, "asymmetry": 0.19, "Vzz_axis": "at 83° to its shortest bond (to Pd)", "isotope": "43Ca", "quadrupole_coupling_size_MHz": 1.57, "highest_NQR_line_MHz": 0.335}, "Pd": {"Vzz_1e21_V_per_m2": -3.19, "asymmetry": 0.74, "isotope": "105Pd", "quadrupole_coupling_size_MHz": 50.9, "highest_NQR_line_MHz": 14.0}}}, "ground_state": {"method": "r²SCAN", "program": "our DFT code", "energy_above_hull_meV_per_atom": 29, "magnetic_order": "none"}, "notes_on_the_results": {"notes": ["At Sr1, Sr2 and Pd, a coarser mesh of k-points may change the gradient by up to a quarter, or by 0.04 × 10²¹ V/m² where it is small."]}, "run_times": {"this_property": ["Our DFT code, r²SCAN single point with electric field gradients, 2 runs (7 atoms): 14 s (875 k-points) and 26 s (1,760 k-points) on 16 vCPUs (AMD EPYC)."]}}